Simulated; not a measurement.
{"formula": "ZnV2O6", "space_group": "P-1", "property": "refractive index and optical absorption", "method": {"name": "r²SCAN by independent particles, moved to HSE06's gap, without excitons, local fields, phonons or spin–orbit coupling", "program": "dft", "known_error": "In our tests on 54 crystals with direct gaps over 1.2 eV, it missed the refractive index measured below the gap by 3% on average, while Abbe numbers were about a quarter too high, and absorption near the edge was often only half the measured."}, "notes": ["The onsets share the error of HSE06's gap. In our tests on 25 oxides of early transition metals to which it gave 2 to 4 eV, HSE06 missed the measured gap, mostly an edge of absorption, by 0.4 eV on average, and was usually too wide.", "Coordinates of k are in the reciprocal axes of the conventional cell.", "The remaining notes are on the crystal's structure and ground state.", "In our tests on thirteen oxides of pentavalent V, the gap in r²SCAN was from 13% narrower than the measured one to 30% wider, and more often wider."], "structure": {"cell": {"a": 4.829, "b": 7.187, "c": 8.883, "alpha": 102.28, "beta": 90.15, "gamma": 93.1}, "sites": [["Zn", "1a", 0, 0, 0], ["Zn", "2i", 0.0208, 0.023, 0.6688], ["V", "2i", 0.1233, 0.5836, 0.7632], ["V", "2i", 0.4552, 0.7126, 0.1064], ["V", "2i", 0.4575, 0.7132, 0.471], ["O", "2i", 0.1074, 0.8222, 0.8003], ["O", "2i", 0.1687, 0.8431, 0.1407], ["O", "2i", 0.1714, 0.8452, 0.4821], ["O", "2i", 0.1936, 0.521, 0.2534], ["O", "2i", 0.3018, 0.5286, 0.9228], ["O", "2i", 0.301, 0.5264, 0.5856], ["O", "2i", 0.3459, 0.1666, 0.3936], ["O", "2i", 0.3493, 0.1651, 0.9878], ["O", "2i", 0.3722, 0.2205, 0.7013]], "relaxed_in": "r²SCAN", "starting_structure": "a calculated one from the Open Quantum Materials Database"}, "values": {"refractive_index_at_long_wavelengths": 2.28, "electronic_permittivity": 5.2, "refractive_index_at_589_nm": 2.38, "refractive_index_at_589_nm_by_polarisation": {"at 26° from b": 2.32, "at 13° from c": 2.34, "at 3° from a": 2.47}, "birefringence_at_long_wavelengths": 0.132, "birefringence_at_589_nm": 0.153, "abbe_number": 18, "onset_of_direct_absorption_at_1_per_μm_eV": 3.93, "onset_above_band_gap_eV": 0.26, "onset_of_direct_absorption_at_10_per_μm_eV": 4.24, "direct_absorption_at_589_nm_per_μm": 0, "efficiency_of_an_ideal_solar_cell_0.5_μm_thick_by_direct_absorption_percent": 0.1}, "ground_state": {"method": "r²SCAN", "program": "dft", "energy_above_hull_meV_per_atom": 9, "magnetic_order": "none"}, "notes_on_the_results": {"notes": ["Every transition is moved up by 1.26 eV, which makes the least direct gap 3.85 eV, as in HSE06. The band gap in HSE06 is 3.67 eV, and without phonons nothing is absorbed between the two.", "The transition across r²SCAN's least direct gap, at the zone-boundary point k = (0.5, −0.5, 0), is forbidden or nearly so: its Kane energy 2|p|²/m is under 0.01 eV. The first transition at that point whose mean Kane energy is 1 eV or more lies 1.26 eV higher.", "Some polarisation reaches 1 per μm at 3.90 eV, and at 3.99 eV all of them do, a spread of 0.09 eV. The first polarisation lies at 42° from a and the last nearly perpendicular to the ac plane, 82° apart.", "Up to 11 eV, the mean ε₂, smoothed, has peaks of 8.1 at 5.3 eV and 6.7 at 7.1 eV."]}, "run_times": {"this_property": ["HSE06 single point with band energies (27 atoms, 40 k-points, bands at 4 k-points): 52 s on 16 vCPUs (AMD EPYC).", "r²SCAN single point with independent-particle optics, 2 runs (27 atoms, 60 k-points): 30 s (1 k-point for the optics, 70 empty bands) and 5.6 min (100 empty bands) on 16 vCPUs (AMD EPYC).", "Together these used 1.9 vCPU-hours."]}}